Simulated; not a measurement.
{"formula": "InBr2F", "space_group": "C2/m", "property": "refractive index and optical absorption", "method": {"name": "r²SCAN+rVV10 by independent particles, moved to HSE06's gap, without excitons, local fields, phonons or spin–orbit coupling", "program": "dft", "known_error": "In our tests on 54 crystals with direct gaps over 1.2 eV, it missed the refractive index measured below the gap by 3% on average, while Abbe numbers were about a quarter too high, and absorption near the edge was often only half the measured."}, "notes": ["Local fields would lower the index and the absorption most for light polarised perpendicular to its layers. In our tests on four layered semiconductors, that index less the one within the layers was 0.2 to 0.6 too high, so a large birefringence may be half the real one, and a small one many times too small or of the wrong sign.", "The onsets share the error of HSE06's gap. In our tests on 31 oxides and halides of Zn, Cd, Ga, In, Ge, Sn or Sb, HSE06's gap was nearly always narrower than the measured one, by 0.55 eV on average.", "The remaining notes are on the crystal's structure and ground state.", "The gap of a halide in r²SCAN+rVV10 is typically 25 to 35% too narrow, by our tests."], "structure": {"cell": {"a": 6.769, "b": 10.487, "c": 6.667, "beta": 108.02}, "sites": [["In", "4g", 0, 0.162, 0], ["Br", "8j", 0.2405, 0.1726, 0.7498], ["F", "4i", 0.1557, 0, 0.1678]], "relaxed_in": "r²SCAN+rVV10", "starting_structure": "a calculated one, made by putting other elements into a structure from the Materials Project or the Crystallography Open Database and relaxing it with the learned potential PET-OMat"}, "values": {"refractive_index_at_long_wavelengths": 1.81, "electronic_permittivity": 3.28, "refractive_index_at_589_nm": 1.86, "refractive_index_at_589_nm_by_polarisation": {"along b": 1.79, "at 46° from c": 1.85, "at 28° from a": 1.93}, "birefringence_at_long_wavelengths": 0.125, "birefringence_at_589_nm": 0.139, "abbe_number": 25, "onset_of_direct_absorption_at_1_per_μm_eV": 4.14, "onset_above_band_gap_eV": 0.23, "onset_of_direct_absorption_at_10_per_μm_eV": 4.76, "direct_absorption_at_589_nm_per_μm": 0, "efficiency_of_an_ideal_solar_cell_0.5_μm_thick_by_direct_absorption_percent": 0.0}, "ground_state": {"method": "r²SCAN+rVV10", "program": "dft", "energy_above_hull_meV_per_atom": 53, "magnetic_order": "none"}, "notes_on_the_results": {"notes": ["Every transition is moved up by 0.69 eV, which makes the least direct gap 4.08 eV, as in HSE06. The band gap in HSE06 is 3.90 eV, and without phonons nothing is absorbed between the two.", "The transition across r²SCAN+rVV10's least direct gap, at Γ, is allowed: its Kane energy 2|p|²/m is 1.41 eV, as a mean over polarisations.", "Some polarisation reaches 1 per μm at 4.08 eV, and at 4.64 eV all of them do, a spread of 0.56 eV. The first polarisation lies at 51° from c and the last at 29° from a, 86° apart.", "Up to 11 eV, the mean ε₂, smoothed by 0.1 eV, has peaks of 2.7 at 6.3 eV and 5.5 at 8.9 eV.", "The remaining notes are on the crystal's structure and ground state.", "Another structure of this formula, one from Alexandria in space group Immm, lies 45 meV per atom below the crystal."]}, "run_times": {"this_property": ["HSE06 single point with band energies (8 atoms, 3×3×3 k-mesh, bands at 7 k-points): 12 s on 16 vCPUs (Intel Xeon).", "r²SCAN+rVV10 single point with independent-particle optics (8 atoms, 84 k-points, 75 bands, k·p interpolation between the k-points): 48 s on 4 vCPUs (Intel Xeon).", "r²SCAN+rVV10 single point with independent-particle optics (8 atoms, 84 k-points, 1 k-point for the optics, 18 empty bands): 23 s on 4 vCPUs (Intel Xeon).", "Together these used 7.9 vCPU-minutes."]}}